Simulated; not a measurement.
{"formula": "Sc2Pt2InGa3", "space_group": "Cm", "property": "Bader charges", "method": {"name": "r²SCAN, with Bader's analysis of the density", "program": "our DFT code", "known_error": "In our tests on over 100 crystals, our DFT code's and VASP's mean charges of an element differed by 0.01 e in the median, and by about 0.3 e at most, in perchlorates, where our DFT code's match a calculation with all the electrons."}, "notes": ["Sites are numbered by element in the order of the structure's list, and are given only where an element's atoms differ by 0.05 e or more.", "A Bader charge is not an oxidation state: in a salt it's usually smaller, and in an alloy it also counts how the atoms share the space.", "Our own script averages the atoms' charges, and gives any maximum of the density on a bond between two like atoms of a non-metal or metalloid to those atoms.", "Electrons between the atoms, as in an electride, count as an atom's unless the density has a maximum there.", "The values leave out spin–orbit coupling."], "values": {"mean_charges_e": {"Sc": 1.61, "Pt": -1.74, "In": 0.08, "Ga": 0.06}, "charges_of_unlike_sites_e": {"Ga1": 0.01, "Ga2": 0.07, "Ga3": 0.1}, "mean_basin_volumes_Å3": {"Sc": 11.7, "Pt": 24.9, "In": 20.8, "Ga": 16.1}}, "structure": {"cell": {"a": 9.859, "b": 4.255, "c": 6.789, "beta": 90.88}, "sites": [["Sc", "2a", 0, 0, 0], ["Sc", "2a", 0.1664, 0, 0.5367], ["Pt", "2a", 0.2819, 0, 0.0139], ["Pt", "2a", 0.8737, 0, 0.5451], ["In", "2a", 0.4602, 0, 0.3201], ["Ga", "2a", 0.4512, 0, 0.73], ["Ga", "2a", 0.7064, 0, 0.8298], ["Ga", "2a", 0.7287, 0, 0.2274]], "relaxed_in": "r²SCAN", "starting_structure": "a calculated one from the Open Quantum Materials Database"}, "ground_state": {"method": "r²SCAN", "program": "our DFT code", "energy_above_hull_meV_per_atom": 27, "magnetic_order": "none"}, "run_times": {"this_property": ["Our DFT code, r²SCAN single point with Bader charges (8 atoms, 576 k-points): 22 s on 16 vCPUs (AMD EPYC)."]}}